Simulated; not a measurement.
{"formula": "Eu3SbO7", "space_group": "Cmcm", "property": "band gap", "method": {"name": "HSE06, without phonons or spin–orbit coupling", "program": "dft", "known_error": "We have no test on trivalent europium, whose empty 4f level may set the gap, and in our tests on three chalcogenides of divalent europium, whose gaps start from 4f levels, HSE06 was 1 to 1.5 eV narrower than the measured gap."}, "notes": ["Spin–orbit coupling, which is left out, splits a partly filled f shell, and may change this gap markedly.", "Coordinates of k are in the reciprocal axes of the conventional cell.", "The remaining notes are on the crystal's structure and ground state.", "r²SCAN puts Eu's filled 4f levels too high, which narrows the gap of a compound of divalent Eu or closes it, and its volume can be 5% too small. It also binds trivalent Eu too weakly, by about 0.6 eV for each Eu atom beyond its usual error, in our test against measurement.", "r²SCAN can choose the wrong magnetic order, or give one to a crystal that really has none."], "caution": "The crystal's structure or ground state is in some doubt; see the notes after the results.", "structure": {"cell": {"a": 7.468, "b": 10.716, "c": 7.624}, "sites": [["Eu", "4a", 0, 0, 0], ["Eu", "8g", 0.236, 0.2654, 0.25], ["Sb", "4b", 0, 0.5, 0], ["O", "4c", 0, 0.1362, 0.25], ["O", "4c", 0, 0.438, 0.25], ["O", "4c", 0, 0.8717, 0.25], ["O", "16h", 0.1947, 0.3768, 0.528]], "relaxed_in": "r²SCAN", "starting_structure": "a calculated one from the Materials Project"}, "values": {"band_gap_eV": 2.83, "gap_type": "direct", "valence_top_at": "zone-boundary point k = (0, 1, 0)", "conduction_bottom_at": "zone-boundary point k = (0, 1, 0)", "least_direct_gap_eV": 2.83, "band_gap_with_spin_orbit_eV": null}, "ground_state": {"method": "r²SCAN", "program": "dft", "energy_above_hull_meV_per_atom": 0, "band_gap_eV": 0.15, "band_gap_with_spin_orbit_eV": 0.15, "magnetic_order": "ferromagnetic"}, "notes_on_the_results": {"notes": ["Both edges belong to the majority spin.", "HSE06 with spin–orbit coupling isn't set up here for magnets. The change that the coupling makes in r²SCAN would leave a gap of 2.83 eV, but what it does to this partly filled shell there needn't hold in HSE06.", "The remaining notes are on the crystal's structure and ground state.", "Its Eu has a moment of about 6 μB, which marks it as trivalent, or nearly so. The real trivalent ion has no moment in its ground state, since its orbital moment, which is left out here, cancels its spin. r²SCAN also puts its one empty majority-spin 4f level at or just above the Fermi level, which closes any real gap or makes it far too narrow."]}, "run_times": {"this_property": ["HSE06 single point with band energies (22 atoms, 36 k-points, bands at 3 k-points, spin-polarised): 85 s on 16 vCPUs (AMD EPYC)."]}}